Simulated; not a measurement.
{"formula": "WAl4", "space_group": "Cm", "property": "core-level binding energy in X-ray photoemission", "of": {"line": "W 4f7/2"}, "method": {"name": "HSE06 without the valence electrons' spin–orbit coupling, with a core electron lifted to the Fermi level on one atom in a supercell of 45 atoms, and the valence electrons relaxed (ΔSCF)", "program": "dft", "known_error": "In our tests without moments, this calculation in HSE06 put 15 measured lines of elements past Ti too low by 0.4 to 2.8 eV, so only differences between one element's crystals should be set against measurements."}, "notes": ["The sites of W are numbered as the structure lists them, and a value without a site is the mean over its atoms.", "The energies are the calculation's own, with no measured line to set their scale. In the supercell, the DFT code's search for a lower state of the electrons was off. Satellites, vibrations and surfaces are left out."], "structure": {"cell": {"a": 5.242, "b": 17.69, "c": 5.201, "beta": 99.76}, "sites": [["W", "2a", 0, 0, 0], ["W", "4b", 0.1609, 0.3634, 0.6635], ["Al", "2a", 0.4861, 0, 0.8404], ["Al", "2a", 0.8431, 0, 0.4791], ["Al", "4b", 0.1749, 0.1181, 0.7761], ["Al", "4b", 0.2984, 0.234, 0.4131], ["Al", "4b", 0.3167, 0.3753, 0.1874], ["Al", "4b", 0.336, 0.0769, 0.3028], ["Al", "4b", 0.4674, 0.2497, 0.9214]], "relaxed_in": "r²SCAN", "starting_structure": "a calculated one from the Materials Project"}, "values": {"binding_energy_from_the_fermi_level_eV": 30.0, "binding_energy_from_the_fermi_level_by_site_eV": {"W1": 29.95, "W2": 30.03}, "counted_from": "the Fermi level"}, "ground_state": {"method": "r²SCAN", "program": "dft", "energy_above_hull_meV_per_atom": 34, "magnetic_order": "none"}, "notes_on_the_results": {"notes": ["The same calculation in plain r²SCAN gives a mean of 30.73 eV. Part of that difference is the core's own, and alike in all of the element's crystals."]}, "run_times": {"this_property": ["HSE06 single point (15 atoms, 108 k-points): 2.7 min on 16 vCPUs (AMD EPYC).", "HSE06 ΔSCF core-level binding energy from a ground state and a spin-polarised core-hole run, 2 runs (45 atoms, 36 k-points): 31 to 35 min each on 32 vCPUs (Intel Xeon).", "r²SCAN single point (15 atoms, 108 k-points): 9 s on 4 vCPUs (AMD EPYC).", "r²SCAN ΔSCF core-level binding energy from a ground state and a spin-polarised core-hole run, 2 runs (45 atoms, 36 k-points): 44 to 67 s each on 16 vCPUs (AMD EPYC).", "Together these used 36 vCPU-hours."]}}